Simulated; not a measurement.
{"formula": "K2NaZnH5", "space_group": "I4/mcm", "property": "band gap", "method": {"name": "HSE06, without phonons or spin–orbit coupling, but for the values that name the coupling", "program": "dft", "known_error": "In our tests on crystals other than halides to which it gave 4 to 6 eV, HSE06 missed 14 measured band gaps by 0.4 eV on average, nearly always too narrow, and 28 edges of absorption by as much, either way."}, "notes": ["Coordinates of k are in the reciprocal axes of the conventional cell."], "structure": {"cell": {"a": 7.46, "c": 10.483}, "sites": [["K", "8h", 0.1813, 0.6813, 0], ["Na", "4a", 0, 0, 0.25], ["Zn", "4b", 0, 0.5, 0.25], ["H", "4c", 0, 0, 0], ["H", "16l", 0.1259, 0.6259, 0.3402]], "relaxed_in": "r²SCAN", "starting_structure": "a calculated one from the Alexandria database"}, "values": {"band_gap_eV": 4.04, "gap_type": "indirect", "valence_top_at": "zone-boundary point k = (0, 0, 1)", "conduction_bottom_at": "Γ", "least_direct_gap_eV": 4.12, "least_direct_gap_at": "Γ", "band_gap_with_spin_orbit_eV": 4.04}, "ground_state": {"method": "r²SCAN", "program": "dft", "energy_above_hull_meV_per_atom": 62, "band_gap_eV": 3.55, "magnetic_order": "none"}, "notes_on_the_results": {"notes": ["Spin–orbit coupling doesn't change the gap in r²SCAN on this structure, and so is taken not to change HSE06's."]}, "run_times": {"this_property": ["HSE06 single point with band energies (18 atoms, 16 k-points, bands at 2 k-points): 17 s on 16 vCPUs (Intel Xeon).", "r²SCAN+SOC single point with band energies (18 atoms, 3×3×3 k-mesh, with a search for the band edges over many further k-points): 9 s on 16 vCPUs (Intel Xeon).", "Together these used 6.9 vCPU-minutes.", "Of these, the runs added for a study of the band edges with spin–orbit coupling (methods run: r²SCAN+SOC) used 2.4 vCPU-minutes.", "A calculation may also rest on runs that weren't added for it."]}}